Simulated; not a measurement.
{"formula": "PbTiO3", "space_group": "P4mm", "property": "relaxed structure and ground state", "method": {"name": "r²SCAN+D3", "program": "dft", "in_general": "The crystal is relaxed with density functional theory in a plane-wave PAW code, using r²SCAN+D3, with spin. That is r²SCAN, a meta-GGA functional, with the D3(BJ) correction for dispersion forces. DFT starts from a learned potential's guess (PET-MAD or PET-OMat) where that lies near the starting structure, and from the starting structure too where the guess goes far. A few collinear magnetic orders are tried wherever a moment survives, and the relaxation keeps the starting symmetry unless such an order lowers it. All this is at 0 K, for perfectly ordered crystals, without zero-point energy, spin–orbit coupling or a Hubbard U. D3 adds an attraction between pairs of atoms, whose strength goes by their elements and their numbers of neighbours. It is used with Becke–Johnson damping and without its three-body term. D4 has one, but its pair terms differ too, since they depend on charges and have other fitted numbers. In the binding between layers, chains or molecules, that difference outweighed the triples in about half of 38 crystals that we compared. For some elements the pairs' strength can change abruptly with the number of neighbours, which put steps of up to 75 meV per atom in the energies of their measured crystals as we scaled the cells. Such steps turned up with Cr, Mn, Fe, Co, Ni, Ge, Mo, Tc, Ru, Pd, In, Sn, W, Re, Tl and Pb, though seldom with some of them.", "caveats": ["Spin–orbit coupling, which is left out, may narrow this gap. In our tests on 186 insulators with lead, pooled over methods from PBE and r²SCAN to hybrids and G₀W₀, it took 0.3 eV off the gap in the median, and up to 1.4."]}, "notes": ["The dispersion term of r²SCAN+D3 can change abruptly with an atom's number of neighbours. As we scaled measured crystals' cells, this put steps of up to 6 meV per atom in the energies of some with Pb. We didn't check this crystal or its elements' references for such a step. One could make its cell and energy wrong."], "values": {"volume_Å3_per_atom": 12.73, "density_g_per_cm3": 7.91, "formation_energy_eV_per_atom": -2.569, "band_gap_eV": 2.07, "least_direct_gap_eV": 2.72, "magnetic_order": "none"}, "structure": {"cell": {"a": 3.867, "c": 4.256}, "sites": [["Pb", "1a", 0, 0, 0], ["Ti", "1b", 0.5, 0.5, 0.4596], ["O", "1b", 0.5, 0.5, 0.8726], ["O", "2c", 0.5, 0, 0.3706]], "relaxed_in": "r²SCAN+D3", "starting_structure": "a measured one from the Crystallography Open Database", "before_relaxation": {"space_group": "P4mm", "cell": {"a": 3.899, "c": 4.15}, "sites": [["Pb", "1a", 0, 0, 0], ["Ti", "1b", 0.5, 0.5, 0.4618], ["O", "1b", 0.5, 0.5, 0.887], ["O", "2c", 0.5, 0, 0.385]]}}, "measured": ["Measured at 298 K: a = 3.899 Å and c = 4.150 Å (Yoshiasa et al., Acta Crystallographica B, 2016; COD 2107521). The relaxed volume is 0.9% larger. In the measured cell, the relaxed fractional coordinates put every atom within 0.04 Å of its measured place."], "notes_on_the_results": {"notes": ["Relaxed PbTiO₃: space group P4mm, 5 atoms in the primitive cell, 12.73 Å³ per atom, 7.91 g/cm³", "Neighbours: Pb has 8 O (4 at 2.49 and 4 at 2.79 Å) [4 more O at 3.30 Å]. Ti has 6 O (1 at 1.76, 4 at 1.97 and 1 at 2.50 Å) [TiO₆ octahedron, uneven bonds, angles 79 to 101°]. O1 has 2 Ti at 1.76 and 2.50 Å (180° apart) and 4 Pb at 2.79 Å. O2 has 2 Ti at 1.97 Å (158° apart) and 2 Pb at 2.49 Å. The shortest Pb–Ti distance is 3.36 Å, Pb–Pb 3.87 Å and Ti–Ti 3.87 Å.", "Formation energy: −2.569 eV per atom, from fcc Pb (space group Fm-3m), ω-Ti (space group P6/mmm; r²SCAN+D3 puts this form 22 meV per atom lower than hcp Ti) and O₂ molecules.", "Magnetism: no moments survive from a start with parallel spins.", "Band gap (r²SCAN+D3): 2.07 eV, indirect, from X to Z. The least direct gap is 2.72 eV, at Z. Spin–orbit coupling, which is left out, may narrow this gap. In our tests on 186 insulators with lead, pooled over methods from PBE and r²SCAN to hybrids and G₀W₀, it took 0.3 eV off the gap in the median, and up to 1.4."]}, "run_times": {"this_calculation": ["r²SCAN+D3 single point, 2 runs (5 atoms): 4 s (588 k-points) and 8 s (150 k-points, spin-polarised) on 4 vCPUs.", "r²SCAN+D3 relaxation (5 atoms, 150 k-points, 8 steps): 10 s on 4 vCPUs (AMD EPYC).", "r²SCAN+D3 single point with band energies, 2 runs (5 atoms, 150 k-points): 4 s (bands at 7 k-points) and 5 s (bands at 91 k-points) on 4 vCPUs (AMD EPYC).", "s-dftd3, D3 dispersion energies at several volumes (5 atoms): 1 s on 4 vCPUs (AMD EPYC).", "Together these used 2.1 vCPU-minutes."]}}